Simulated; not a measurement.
{"formula": "C10H14Cu2I2N4Se2", "space_group": "P2_1/c", "property": "point defect", "of": {"defect": "I vacancy"}, "method": {"name": "HSE06 supercell at one k-point, with the atoms held where r²SCAN+rVV10 left them after a search in PBEsol, and corrected for its size", "program": "VASP 6.6.1, with our DFT code for the band gap and the permittivities, and pydefect 0.10.1 for the correction", "known_error": "Seven anion vacancies' levels were 0.5 eV from measured ones on average."}, "notes": ["Charges from +3 to −1 were calculated, in a supercell of 136 atoms whose images lie 11.1 Å apart. There, at one mean-value k-point, away from Γ, VASP relaxed eleven defect structures with PBEsol, and then, with r²SCAN+rVV10, the best at each charge that the defect held. A relaxation stops, often at its first step in the second functional, once it is predicted to gain under 4 meV more in the first or 8 meV in the second, and that gain is counted. One that runs out of steps may have up to 50 meV left. The size correction (after Kumagai and Oba) uses a static permittivity of 4.5 to 5.1 by axis.", "The remaining notes are on the crystal's structure and ground state.", "r²SCAN binds monovalent Cu in halides too weakly against divalent Cu and the metal, by 0.3 to 0.5 eV for each Cu atom in our tests against measurement. So it makes the real CuCl, CuBr and CuI unstable, and halides with less Cu too stable.", "r²SCAN+rVV10 puts Cu's and Ag's filled d levels too high, so such a compound's gap is typically 0.6 to 1.1 eV too narrow, and can close."], "caution": "Some of these results are doubtful; see the notes after them.", "structure": {"cell": {"a": 9.788, "b": 10.547, "c": 7.909, "beta": 102.94}, "sites": [["Cu", "4e", 0.0642, 0.1213, 0.0348], ["C", "4e", 0.0485, 0.5316, 0.9493], ["C", "4e", 0.2384, 0.1262, 0.4576], ["C", "4e", 0.295, 0.5443, 0.1259], ["C", "4e", 0.4098, 0.0313, 0.6495], ["C", "4e", 0.4634, 0.2432, 0.5334], ["N", "4e", 0.1905, 0.0152, 0.5072], ["N", "4e", 0.3733, 0.1358, 0.5443], ["H", "4e", 0.0135, 0.5117, 0.8108], ["H", "4e", 0.0518, 0.634, 0.9702], ["H", "4e", 0.2768, 0.634, 0.182], ["H", "4e", 0.4188, 0.171, 0.0765], ["H", "4e", 0.4331, 0.7234, 0.8864], ["H", "4e", 0.4719, 0.243, 0.8996], ["H", "4e", 0.5136, 0.0214, 0.7307], ["Se", "4e", 0.1381, 0.2454, 0.3057], ["I", "4e", 0.209, 0.591, 0.5619]], "relaxed_in": "r²SCAN+rVV10", "starting_structure": "a measured one from the Crystallography Open Database"}, "values": {"host_band_gap_eV": 3.55, "stable_charges": [1, 0, -1], "transition_levels": [{"charges": "+1/0", "above_valence_band_eV": 2.15, "below_conduction_band_eV": 1.4}, {"charges": "0/-1", "above_valence_band_eV": 2.68, "below_conduction_band_eV": 0.87}]}, "ground_state": {"method": "r²SCAN+rVV10", "program": "our DFT code", "energy_above_hull_meV_per_atom": 210, "magnetic_order": "none"}, "notes_on_the_results": {"notes": ["VASP then ran HSE06 on three of the defect's structures and on the perfect cell, with the atoms held. Those are the states that were stable in r²SCAN or might become so, and the hybrid hasn't tested any other charge. The valence-band top is the perfect cell's highest level, moved by r²SCAN's step from its k-point to the true top, and the gap of 3.5 eV is HSE06's by our DFT code. These values leave out spin–orbit coupling, which narrows the ground state's gap by 0.08 eV.", "As the Fermi level rises through the gap, the defect's charge goes from +1 to 0, then −1. (+1/0) lies 2.15 eV above the valence-band top and 1.40 eV below the conduction-band bottom. (0/−1) lies 2.68 eV above the valence-band top and 0.87 eV below the conduction-band bottom.", "Counting from the valence-band top, the study from r²SCAN+rVV10's energies, in the same gap, has (+1/0) at 2.00 eV; (0/−1) at 2.48 eV.", "At a charge of +1, its 2 nearest Cu (at first 2.63 Å away) move about 0.65 Å outwards, and its 3 nearest H (at first 2.93 to 3.15 Å away) move by under 0.05 Å on average. At a charge of 0, with one unpaired electron and 72% of the atoms' spin on two Cu and one I, its 2 nearest Cu (at first 2.63 Å away) move about 0.1 Å inwards, and its 3 nearest H (at first 2.93 to 3.15 Å away) move about 0.05 Å inwards. At a charge of −1, its 2 nearest Cu (at first 2.63 Å away) move about 0.6 Å inwards, and its 3 nearest H (at first 2.93 to 3.15 Å away) move about 0.05 Å inwards.", "HSE06 often makes so wide a gap too narrow, by a few tenths of an eV or, in the widest, by over 2 eV, so levels may lie further from one edge or both than is given, and one just inside the true gap may be missed."]}, "run_times": {"this_property": ["Our DFT code, r²SCAN single point, 2 runs (68 atoms): 11 s (12 k-points) and 23 s (48 k-points) on 16 vCPUs (AMD EPYC).", "Our DFT code, r²SCAN single point with band energies, 4 runs (68 atoms): from 15 s (12 k-points, bands at 17 k-points) to 41 s (12 k-points, bands at 63 k-points) on 16 vCPUs (AMD EPYC), summing to 98 s.", "Our DFT code, HSE06 single point with band energies (68 atoms, 12 k-points, bands at 2 k-points): 5.5 min on 32 vCPUs (AMD EPYC).", "Our DFT code, r²SCAN DFPT Γ-point phonons, permittivity and Born charges with their ground state (68 atoms, 24 k-points, further k-points of its own for the field's response): 7.0 min on 16 vCPUs (AMD EPYC).", "pydefect, finite-size charge corrections, 12 runs: 2 to 3 s each on 4 vCPUs (AMD EPYC), summing to 30 s.", "Its runs, timed or not, include those on the perfect crystal, and the semilocal search for the defect's structures."]}}